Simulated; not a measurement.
{"material": "perovskite CaTiO₃ with 2 La for Ca and 2 Al for Ti in 8 formula units, with its cations in a quasi-random order, stress-free", "wanted": "its permittivity, soft modes and gap, as a capacitor's dielectric", "series": ["perovskite CaTiO₃ with n times 1 La for Ca and 1 Al for Ti, with its cations in a quasi-random order, stress-free: the share changes", "perovskite ATiO₃ with 2 La for A and 2 Al for Ti in 8 formula units, with its cations in a quasi-random order, stress-free: A changes", "perovskite CaTiO₃ with 2 M for Ca and 2 Al for Ti in 8 formula units, with its cations in a quasi-random order, stress-free: M changes", "perovskite CaTiO₃ with 2 La for Ca and 2 M for Ti in 8 formula units, with its cations in a quasi-random order, stress-free: M changes", "perovskite CaTiO₃ with 2 La for Ca in 8 formula units, made neutral, with its cations in a quasi-random order, stress-free: what makes it neutral changes"], "method": "Plane-wave PAW DFT in VASP 6.6.1 (a patched build, r10), at 0 K and without spin, in a neutral periodic cell, Ca₆La₂Ti₆Al₂O₂₄. It has a cutoff of 600 eV, mostly the GW potentials, a correction for Pulay stress, and 8 k-points, moved a quarter of a step off Γ. Its cations' order is the one in that cell whose pair correlations are nearest to a random alloy's. The learned potential PET-MAD searched for distortions from 34 shaken starts, and PBEsol relaxed its lowest 3 minima and went on from the lowest. As the cell repeats, its added La and Al atoms form endless rows of sites under 4 Å apart. Each functional relaxed the atoms and the lattice itself, and went on downhill wherever a vibration at Γ was unstable, alone or with a strain, whose stiffness was taken from the learned potential. So only distortions with this cell's period were tried. Force constants are by central differences: along all 117 directions in PBEsol, and along the soft and polar ones (17 in r²SCAN+rVV10 and 24 in the LDA) in the others, with PBEsol's between the rest. Optical permittivities and Born charges are by perturbation theory, which VASP doesn't have for meta-GGAs. So each permittivity that is labelled r²SCAN+rVV10 has that functional's structure and forces, but PBEsol's optical part and Born charges on that structure. For fields of 1 MV/cm, the atoms are relaxed at fixed strain under the field's forces on their zero-field Born charges, with the symmetry that the field leaves. Gaps are on a finer mesh through Γ. A hybrid's is for the r²SCAN+rVV10 structure, as PBEsol's gap there plus the hybrid's change from it on a coarse mesh. The dielectric-dependent hybrid is PBE0 with its share of exact exchange set to 1 over PBEsol's mean optical permittivity there.", "definitions": "Permittivities are relative and at fixed strain, for one domain with classical ions at 0 K, and have no part from moving walls, hopping defects or carriers. a, b and c are the conventional axes of the ideal perovskite structure, as this cell deforms them. Where it shears them, values along a, b and c are along the three perpendicular directions that lie nearest to them. A mean is a third of the trace. A numerical range is for every force constant being 0.1 eV/Å² stiffer or softer, and a permittivity is given as over a value where a direction that carries a dipole is too flat to resolve. The permittivity between two fields is the change in electric displacement over the change in field, each applied to the relaxed cell. An axis's soft mode is the lowest transverse vibration that gives at least a tenth of the ions' permittivity along it, or else the one that gives most. Where several give about a tenth, a slight change in the forces can change which that is. A negative frequency is an imaginary one. A polar distortion is one that allows a polarisation which the ions on their ideal sites wouldn't, and may be only a dopant's off-centring. Shifts are from the nearest ideal sites, less the anions' mean shift. Their polarisation has no part from the electrons, and includes that of the atoms that move around a dopant or vacancy, which isn't ferroelectricity. Space groups hold within 0.012 Å, and coordinations are Hoppe's effective ones. A cell's framework is the bonds of the cations on Ti's sites, up to 1.3 times each one's mean length. The cell counts as its phase while it keeps most of the ideal framework's bonds, gains few others, and keeps roughly its shape, so it may be tilted, distorted, or rebuilt around a dopant.", "known_errors": ["Against measurements, where the first method is judged by marks that were set beforehand. In these checks alone, a cell with any polar distortion counts as having a 1/ε of 0, since none of the measured crystals is ferroelectric.", "1/ε of titanates and KTaO₃ at room temperature, in r²SCAN+rVV10, PBEsol and the LDA: 5 values are off by a mean 46%, 61% and 32%, or with signs −43%, −61% and −12% (mark 20%). That misses. Scored again afterwards, with each polar cell's own permittivity: 5 values are off by a mean 36%, 42% and 32%, or with signs −33%, −41% and −12%.", "1/ε of rutile, titanates and BaZrO₃ under 50 K, in r²SCAN+rVV10, PBEsol and the LDA: 6 values are off by a mean 32%, 49% and 31%, or with signs −27%, −49% and −2.7% (mark 20%). That misses.", "1/ε between undoped oxides or their axes, in r²SCAN+rVV10, PBEsol and the LDA: 20 changes are off by 23%, 24% and 26% of their mean size (mark 50%); the sign is right in 20, 20 and 20 of 20 (mark 80%). That passes. Scored again afterwards, with each polar cell's own permittivity: 20 changes are off by 24%, 26% and 26% of their mean size; the sign is right in 20, 19 and 20 of 20.", "1/ε with doping or alloying, in rutile, perovskites and MgO, where Al in rutile has only a sign, in r²SCAN+rVV10, PBEsol and the LDA: 7 changes are off by 132%, 122% and 136% of their mean size (mark 50%); the sign is right in 8, 5 and 7 of 10 (mark 80%). That misses. Scored again afterwards, with each polar cell's own permittivity: 7 changes are off by 62%, 72% and 63% of their mean size; the sign is right in 8, 6 and 7 of 10.", "Whether a crystal, alloy or strained film is ferroelectric when cold, in r²SCAN+rVV10, PBEsol and the LDA: it's right in 17, 15 and 17 of 19 (mark 80%). That passes.", "SrTiO₃'s permittivity between ±1 MV/cm at room temperature, from a fit that is probably extrapolated, and which of two directions in rutile a field lowers more, in r²SCAN+rVV10, PBEsol and the LDA: 1 value is off by 39%, 54% and 17%, or with signs 39%, 54% and 17% (mark 30%); the sign is right in 1, 1 and 1 of 1 (mark 100%). That misses.", "Undoped oxides' soft modes at room temperature, in r²SCAN+rVV10, PBEsol and the LDA: 11 values are off by a mean 17%, 27% and 15%, or with signs −14%, −27% and −9% (mark 15%). That misses.", "Undoped oxides' lattice constants at room temperature, in r²SCAN+rVV10, PBEsol and the LDA: 12 values are off by a mean 0.2%, 0.3% and 1.2%, or with signs −0.2%, −0.3% and −1.2% (mark 0.5%). That passes.", "Undoped oxides' optical permittivity, which for the first method is PBEsol's on its structure, in r²SCAN+rVV10, PBEsol and the LDA: 7 values are off by a mean 15%, 16% and 15%, or with signs 15%, 16% and 15% (mark 10%). That misses.", "Undoped oxides' gaps, mostly optical ones, in HSE06, the dielectric-dependent hybrid, r²SCAN+rVV10, PBEsol and the LDA: 18 values are off by a mean 8%, 6%, 29%, 42% and 40%, or with signs −2.6%, 3.0%, −29%, −42% and −40% (mark 10%); 11 changes are off by 38%, 20%, 38%, 48% and 43% of their mean size (mark 50%); the sign is right in 10, 11, 10, 9 and 10 of 11 (mark 80%). That passes.", "Undoped CaTiO₃'s permittivity in r²SCAN+rVV10 is about 290 to 590 along its axes, against a measured 170 at room temperature (quoted by Železný and others).", "A ferroelectric cell's permittivity is that of one frozen domain. So a dopant or strain that makes it more polar can lower it here, and yet raise it at room temperature, by bringing the Curie point nearer. No such permittivity has a check against measurements.", "A finer k-mesh moved a soft mode's force constant by up to 0.1 eV/Å² in rutile, anatase and SrTiO₃, which is about 3% of a permittivity of 100, and 30% of one of 1,000. Equivalent axes can differ by as much. Four cases were repeated whole on finer meshes, which moved their gaps by under 1%.", "In the first 63 repeats in Quantum ESPRESSO, with other potentials, PBEsol's 1/ε differed by a median 3%. Soft crystals differed more: KTaO₃'s permittivity was about 330 here and 2,500 there, and BaO's 109 and 75.", "A doped cell is one arrangement, and not an average over them. So the arrangement, and the cell's shape, can decide the sign of a change, and of a trend with the share.", "The learned potential slightly favours polar forms. Of the first 135 cells that were searched again from another seed, two ended lower, by 1 and 4 meV per formula unit. "], "doubts": ["Some of these results are doubtful; see the notes after them."], "static_permittivity_along_a_b_c": {"r²SCAN+rVV10": [86.4, 90.6, 84.7], "PBEsol": [86.0, 99.6, 96.4], "LDA": [83.7, 72.5, 70.2]}, "mean_static_permittivity": {"r²SCAN+rVV10": 87.2, "PBEsol": 94.0, "LDA": 75.4}, "principal_static_permittivities": {"r²SCAN+rVV10": [76.3, 82.6, 103], "PBEsol": [80.1, 94.0, 108], "LDA": [66.2, 72.4, 87.7]}, "optical_permittivity_along_a_b_c": {"PBEsol on the r²SCAN+rVV10 structure": [5.74, 5.65, 5.65], "PBEsol": [5.71, 5.64, 5.63], "LDA": [5.78, 5.66, 5.66]}, "along b (the most polarisable axis in PBEsol)": {"static_permittivity's_numerical_range": {"r²SCAN+rVV10": [85.4, 97.5], "PBEsol": [93.7, 107], "LDA": [69.5, 75.8]}, "permittivity_between_fields_of_±1_MV_per_cm": {"r²SCAN+rVV10": 80.7, "PBEsol": 86.4, "LDA": 68.6}, "polarisation_gained_in_each_field_uC_per_cm2": {"r²SCAN+rVV10": [6.44, 7.68], "PBEsol": [6.56, 8.56], "LDA": [5.53, 6.43]}, "energy_stored_in_each_field_J_per_cm3": {"r²SCAN+rVV10": [2.99, 3.67], "PBEsol": [2.99, 3.98], "LDA": [2.63, 3.16]}}, "soft_mode_along_a_b_c_per_cm": {"r²SCAN+rVV10": [55, 92, 92], "PBEsol": [68, 86, 89], "LDA": [97, 113, 97]}, "its_share_of_the_ions'_permittivity": {"r²SCAN+rVV10": [0.11, 0.17, 0.15], "PBEsol": [0.11, 0.15, 0.21], "LDA": [0.1, 0.22, 0.14]}, "the_cell's_lowest_and_highest_optical_vibration_per_cm": {"PBEsol": [68, 800]}, "gap_eV": {"r²SCAN+rVV10": 2.62, "PBEsol": 2.27, "LDA": 2.23, "HSE06": 3.77, "dielectric-dependent hybrid": 3.84}, "dielectric-dependent_hybrid's_share_of_exact_exchange": 0.176, "space_group": {"r²SCAN+rVV10": "P1, with a polar distortion", "PBEsol": "P1, with a polar distortion", "LDA": "P1, with a polar distortion"}, "a_b_c_A": {"r²SCAN+rVV10": [3.818, 3.804, 3.806], "PBEsol": [3.815, 3.8, 3.801], "LDA": [3.777, 3.766, 3.766]}, "angles_deg": {"r²SCAN+rVV10": [89.9, 90.0, 90.2], "PBEsol": [89.9, 90.0, 90.3], "LDA": [89.9, 90.0, 90.3]}, "volume_per_formula_unit_A3": {"r²SCAN+rVV10": 55.27, "PBEsol": 55.11, "LDA": 53.58}, "mean_polar_shift_of_Ti_along_a_b_c_A": {"r²SCAN+rVV10": [0.032, -0.01, 0.021], "PBEsol": [0.034, -0.005, 0.021], "LDA": [0.021, -0.007, 0.02]}, "polarisation_of_the_ions'_shifts_by_formal_charges_uC_per_cm2": {"r²SCAN+rVV10": 5.6, "PBEsol": 5.9, "LDA": 4.1}, "mean_angle_at_the_anions_that_join_octahedra_deg": {"r²SCAN+rVV10": 158.6, "PBEsol": 157.5, "LDA": 157.2}, "what_explains_them_in_r²SCAN+rVV10": {"by_element": {"La": {"mean_bond_A": 2.579, "shortest_bond_A": 2.407, "coordination": 9.5, "largest_shift_A": 0.13, "mean_PBEsol_born_charge_along_a_b_c_e": [4.43, 3.98, 3.98]}, "Ca": {"mean_bond_A": 2.513, "shortest_bond_A": 2.348, "coordination": 8.3, "largest_shift_A": 0.24, "mean_PBEsol_born_charge_along_a_b_c_e": [2.52, 2.58, 2.58]}, "Ti": {"mean_bond_A": 1.944, "shortest_bond_A": 1.876, "coordination": 5.9, "largest_shift_A": 0.08, "mean_PBEsol_born_charge_along_a_b_c_e": [6.63, 6.24, 6.23]}, "Al": {"mean_bond_A": 1.912, "shortest_bond_A": 1.884, "coordination": 6.0, "largest_shift_A": 0.03, "mean_PBEsol_born_charge_along_a_b_c_e": [2.97, 3.85, 3.84]}, "O": {"largest_shift_A": 0.49, "mean_PBEsol_born_charge_along_a_b_c_e": [-2.9, -2.86, -2.86]}}, "framework's_bonds": {"ideal": 48, "lost": 0, "new": 0}, "valence_edge": {"over_the_mean_potential_at_the_oxygen_cores_eV": 122.16, "elements'_shares": {"O": 0.96}}, "conduction_edge": {"over_the_mean_potential_at_the_oxygen_cores_eV": 124.78, "elements'_shares": {"Ti": 0.92, "O": 0.05}}}, "changes": {"from": "perovskite CaTiO₃, stress-free", "1000 over the mean static permittivity": {"r²SCAN+rVV10": 9.5, "PBEsol": 10.4, "LDA": 8.1, "methods_agree_on_the_sign": "yes", "note": "In PBEsol this change is only an estimate, since a direction in the cell that it's compared with is too flat to resolve. With a force constant of 0.02 eV/Å² there, 1000 over that cell's permittivity is 0.2, but it could be from 0 to 0.9."}, "the permittivity between fields of ±1 MV/cm along the most polarisable axis": {"r²SCAN+rVV10": -110.3, "PBEsol": -121.6, "LDA": -80.4, "methods_agree_on_the_sign": "yes"}, "the gap, in eV": {"r²SCAN+rVV10": -0.22, "PBEsol": -0.16, "LDA": -0.19, "HSE06": -0.2, "dielectric-dependent hybrid": -0.02, "methods_agree_on_the_sign": "too close to tell"}}, "r²SCAN+rVV10_structure": {"cell_A": [[7.635, -0.011, -0.001], [-0.011, 7.607, 0.008], [-0.001, 0.008, 7.612]], "fractional_positions": {"La": "0.0119 0.9988 0.9925; 0.5138 0.0051 0.9926", "Ca": "0.9937 0.0201 0.5128; 0.0187 0.4786 0.9889; 0.9842 0.4898 0.5120; 0.4928 0.0240 0.5114; 0.5097 0.4799 0.9890; 0.4855 0.5040 0.5117", "Ti": "0.2513 0.2566 0.2579; 0.2565 0.7490 0.2563; 0.2511 0.7443 0.7440; 0.7507 0.2565 0.2559; 0.7574 0.7446 0.2528; 0.7504 0.7417 0.7451", "Al": "0.2515 0.2526 0.7480; 0.7517 0.2524 0.7477", "O": "0.2428 0.2190 0.9979; 0.9997 0.2965 0.2572; 0.2003 0.0002 0.2821; 0.2620 0.2843 0.5026; 0.0014 0.2704 0.7432; 0.2280 0.0012 0.7171; 0.2809 0.7913 0.9999; 0.9949 0.7092 0.1992; 0.2962 0.5015 0.2136; 0.2077 0.7021 0.4986; 0.9986 0.7262 0.7955; 0.2763 0.4990 0.7847; 0.7549 0.2809 0.9983; 0.4988 0.2058 0.2445; 0.7832 0.9993 0.2145; 0.7488 0.2162 0.5015; 0.5013 0.2289 0.7573; 0.7694 0.0014 0.7794; 0.6962 0.7258 0.9983; 0.4948 0.7959 0.2946; 0.7018 0.5011 0.2879; 0.8040 0.7745 0.4980; 0.4990 0.7739 0.7015; 0.7280 0.4976 0.7141"}}, "notes_on_the_results": {"doubts": ["In r²SCAN+rVV10, PBEsol and the LDA the cell is polar, so its permittivity may be a frozen ferroelectric's, and far from that at room temperature."]}, "run_times": ["a search with the learned potential PET-MAD, 3 runs (20 to 40 atoms): 93 to 248 s each on 16 vCPUs (AMD EPYC).", "PBEsol relaxation in VASP, 4 runs (40 atoms): 351 to 479 s each on 32 vCPUs (AMD EPYC).", "PBEsol forces on displaced atoms in VASP, 13 runs (40 atoms): 1,033 to 2,181 s each on 32 vCPUs (AMD EPYC, Intel Xeon).", "r²SCAN+rVV10 relaxation in VASP, 2 runs (40 atoms): 916 to 1,380 s each on 32 vCPUs (AMD EPYC).", "PBEsol permittivity and Born charges by perturbation theory in VASP, 2 runs (40 atoms): 1,894 to 2,606 s each on 32 vCPUs (AMD EPYC, Intel Xeon).", "r²SCAN+rVV10 forces on displaced atoms in VASP, 6 runs (40 atoms): 925 to 1,662 s each on 32 vCPUs (AMD EPYC, Intel Xeon).", "r²SCAN+rVV10 relaxation under constant forces in VASP, 4 runs (40 atoms): 435 to 1,729 s each on 32 vCPUs (AMD EPYC).", "r²SCAN+rVV10 levels on a fine mesh in VASP (40 atoms): 617 s on 32 vCPUs (Intel Xeon).", "PBEsol relaxation under constant forces in VASP, 2 runs (40 atoms): 448 to 550 s each on 32 vCPUs (AMD EPYC).", "PBEsol levels on a fine mesh in VASP, 2 runs (40 atoms): 398 to 494 s each on 32 vCPUs (AMD EPYC).", "LDA relaxation in VASP (40 atoms): 489 s on 32 vCPUs (AMD EPYC).", "LDA forces on displaced atoms in VASP, 6 runs (40 atoms): 144 to 1,586 s each on 32 vCPUs (AMD EPYC, Intel Xeon).", "LDA permittivity and Born charges by perturbation theory in VASP (40 atoms): 1,722 s on 32 vCPUs (AMD EPYC).", "LDA relaxation under constant forces in VASP, 2 runs (40 atoms): 391 to 435 s each on 32 vCPUs (AMD EPYC).", "LDA levels on a fine mesh in VASP (40 atoms): 394 s on 32 vCPUs (Intel Xeon).", "HSE06 single point in VASP, 3 runs (20 to 40 atoms): 255 to 706 s each on 32 vCPUs (AMD EPYC, Intel Xeon).", "dielectric-dependent hybrid single point in VASP (40 atoms): 857 s on 32 vCPUs (AMD EPYC).", "PBEsol relaxation in VASP, 6 runs (20 atoms): 97 to 380 s each on 16 vCPUs (AMD EPYC, Intel Xeon).", "PBEsol forces on displaced atoms in VASP, 4 runs (20 atoms): 582 to 889 s each on 16 vCPUs (AMD EPYC, Intel Xeon).", "r²SCAN+rVV10 relaxation in VASP, 2 runs (20 atoms): 630 to 671 s each on 16 vCPUs (AMD EPYC).", "PBEsol permittivity and Born charges by perturbation theory in VASP, 2 runs (20 atoms): 805 to 872 s each on 16 vCPUs (AMD EPYC).", "r²SCAN+rVV10 forces on displaced atoms in VASP, 5 runs (20 atoms): 498 to 1,066 s each on 16 vCPUs (AMD EPYC, Intel Xeon).", "LDA relaxation in VASP, 2 runs (20 atoms): 141 to 229 s each on 16 vCPUs (AMD EPYC).", "LDA forces on displaced atoms in VASP, 3 runs (20 atoms): 151 to 623 s each on 16 vCPUs (AMD EPYC).", "PBEsol levels on a fine mesh in VASP, 2 runs (20 atoms): 107 to 130 s each on 16 vCPUs (AMD EPYC, Intel Xeon)."]}